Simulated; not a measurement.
{"title": "Selective deposition: binding and first reactions of RuCp₂ [bis(cyclopentadienyl)ruthenium] on bare WC(0001), ending in W", "notation": "A star marks what is bound to the surface. Cp is cyclopentadienyl.", "series": [{"series": "Selective deposition: RuCp₂ [bis(cyclopentadienyl)ruthenium] on each surface", "what_changes": "the surface"}, {"series": "Selective deposition: each precursor on bare WC(0001), ending in W", "what_changes": "the precursor"}], "method": {"slab": "The slab was cut from the bulk crystal, with 7 atomic layers, and W outermost on both sides. The lowest 3 are held at the bulk's places. For this record DFT relaxed all but the 36 held atoms of the slab's 84 (W₄₈C₃₆), in a periodic cell of 10.07 by 10.07 Å at 120° (0.88 nm²) that is 30 Å high.", "dft": "Plane-wave PAW DFT, with a cutoff of 510 eV (around which the plane waves fade out), a 3×3 mesh of k-points centred on Γ, Gaussian smearing of 0.2 eV and a dipole correction. Each gas is one molecule in a box, at the same cutoff. Structures were converged on r²SCAN+rVV10's own forces, to 0.03 eV/Å unless a doubt says otherwise, by our optimiser, in which a learned potential only chooses the next point. Each energy is then a single point with a search for lower electronic states, magnetic ones included. The values in optB88-vdW, rev-vdW-DF2 and RPBE are such single points on r²SCAN+rVV10's structures, and not those methods' own minima or saddles. RPBE has no dispersion term, so can put a state that dispersion binds, as it does a large adsorbed molecule, far too high.", "search_for_poses": "Poses of the whole molecule were proposed by the learned potential PET-MAD-S 1.6.0 and another learned potential, from 240 starts and by brief heating. DFT relaxed 7 of the lowest. The bound state is the lowest that stayed whole, of those and of the reactions' own starts, and a lower one may exist.", "search_for_reactions": "The sorts of reaction were chosen by rule, from the molecule's groups and the face's sites. Each was searched with the potential PET-MAD (PET-MAD-S 1.6, learned from r²SCAN without spin), with D3(BJ) added, from many docked starts at a few sites of each kind and from the lowest poses, by climbing from half-made bonds and by driving them. DFT followed the likeliest paths of the likeliest sorts, going by their tops and by how firmly their products are held. A product is its own path's, and a lower one may lie at another site. A saddle has a negative curvature in DFT, and was followed down on both sides. No barrier was searched for between the gas, the bound state and a path's own start. A lower path, or another reaction altogether, may exist.", "warnings": "The optimiser's points go through the program's interface for dynamics, which can warn of a trajectory's energy whenever the search jumps to an unrelated structure. A real change of electronic state at a given structure shows against its single point, and is then listed as a doubt.", "states": "All of these are r²SCAN+rVV10's, unless a key names another method. An atom's number is its place in the cell, and a bonded neighbour is any atom within about 1.3 times the sum of the covalent radii, which at a saddle can be a mere contact. Energies count from the surface before the step, with any arriving gas far away. An imaginary wavenumber is from DFT's curvature along a direction that the optimiser's model gave, so its size is a lower limit. Where a molecule has no bound empty level, its LUMO is a state of its box. A d band's centre is taken from 10 eV below the Fermi level to 5 eV above. The dipole is the whole cell's, and is positive where its positive end is on top. Lists of vibrations hold the other atoms still, and so can give a smaller imaginary one. Positions are those of the molecule and the atoms that hold it, with the vacuum along +z."}, "known_errors": ["This method's transition states missed our check against measurements: r²SCAN+rVV10 put 18 of 19, mostly of small molecules on silicon and metals, lower against the gas than experiments do, and was off by 0.38 eV on average (76% of their mean size, or 3.7 decades in a rate at 250 °C), and rev-vdW-DF2 by 0.30 eV (59%). A second check judged r²SCAN+rVV10's mean errors by pass marks that we fixed beforehand. Its measurements are mostly of small molecules, and its desorptions mostly of weakly bound ones, near 200 K. The 55 free-energy barriers to desorption from metals were 22% off, mostly too high, which passes, but is no better than guessing one value for all (rev-vdW-DF2 was 30% off, mostly too low, and misses). Without Au and Ag r²SCAN+rVV10's error is 32%, which would miss. The 31 on bare oxides and graphite were 18% off, which passes (rev-vdW-DF2 was 29% off, and misses). The 20 prefactors of desorption were 1.5 decades off, mostly too high, which only just passes, but is no better than guessing one value for all. The 16 free-energy barriers to a first reaction on metals were 26% off, mostly too low, which misses (rev-vdW-DF2 was 26% off, mostly too low, and misses). The 14 free-energy barriers to a layer's decomposition on metals were 51% off, mostly too high, which misses, and is no better than guessing one value for all (rev-vdW-DF2 was 50% off, and misses). The worst was four times too high, in a perfect layer that left its fragments no free site, and 3 more layers gave no value. The 10 chances that a precursor reacts at a collision were 4.2 decades off, too high in 8, which misses, and is no better than guessing one value for all (rev-vdW-DF2 was 4.0 decades off, too high in 8, and misses). About half of those references are our estimates from the dose that saturates a face, whereas the calculation is for its best site. The 12 chances that H₂ or CH₄ reacts at a collision with a metal were 1.6 decades off, too high in 12, which passes (rev-vdW-DF2 was 1.0 decades off, too high in 10, and passes). The 43 full layers' densities were 27% off, which misses. On metals the outcome was right for 42 of 43 molecules that react on heating, and 18 of 27 that leave whole, which misses. Another 5 of its slowest cases hadn't ended. No rate was checked for a precursor of Mo, Ru or Hf, on a native oxide, or for any precursor on a layer.", "In r²SCAN+rVV10, 39 bound states moved by 0.02 eV on average (1% of the binding), and by 0.2 eV at most. The tops of 34 fastest reactions moved by 0.11 eV (11% of the barrier): four were lower by 0.1 to 0.5 eV, and three were higher, the worst by 0.8 and 1.2 eV. Once a slower reaction's top fell by 0.5 eV, which made it the fastest. Both searches share their potentials and their rules for sites, so they can miss the same path.", "Outside the rates, energies are electronic ones, extrapolated to no smearing, with no zero-point, thermal or entropy terms and no spin–orbit coupling. They hold for this slab and coverage, and the slab's size wasn't varied for this case.", "The face is one ideal slab, without steps, defects or impurities other than any that its description names, and it carries one such molecule in each cell.", "These are calculated steps on ideal slabs, and no forecast of whether or where a film grows, even where the methods agree. A rule that we built on such steps called 22 of 50 published cases of selective deposition rightly (44%), where always saying “no selectivity” gets 25."], "doubts": ["Some of these results are doubtful; see the notes after them."], "binding": {"value": {"quantity": "adsorption energy, which is negative where it binds. With its sign turned it's the barrier to desorption, if none lies in the way of adsorption", "eV": {"r²SCAN+rVV10": -2.34, "optB88-vdW": -1.87, "rev-vdW-DF2": -2.11, "RPBE": 0.33}, "agreement": "The slab's 3 methods with dispersion agree on the sign, and span 0.47 eV, or 20% of r²SCAN+rVV10's value. RPBE, without dispersion, has the opposite sign to r²SCAN+rVV10."}, "relaxed_poses_above_the_lowest_in_r²SCAN+rVV10_eV": "0.00, 0.70, 0.87, 1.00, 2.29, 2.31, 2.44. These are the relaxations' own energies, before any search for a lower magnetic state.", "held_by": "6 bonds between its C and the face's W, 2 bonds between its H and the face's W and 2 bonds between its Ru and the face's W", "shortest_distances_Å": {"its C to the face's W": 2.24, "its H to the face's W": 1.94, "its Ru to the face's W": 2.9}, "its_most_stretched_bond": "Ru–C, by 25%", "states": {"the surface alone": {"bonded_neighbours_Å": {"W78": "C66 2.16, C64 2.16, C63 2.16", "W82": "C70 2.16, C66 2.16, C67 2.16"}, "bader_charges_e": {"W78": 0.72, "W82": 0.72}, "work_function_eV": 5.17, "d_band_centres_from_the_fermi_level_eV": {"W78": -0.37, "W82": -0.37}, "dipole_e_Å": -0.01}, "the free molecule": {"bonded_neighbours_Å": {"Ru85": "10 C at 2.18 to 2.18", "C86": "H91 1.08, C87 1.43, C90 1.43, Ru85 2.18", "C100": "H105 1.08, C96 1.43, C99 1.43, Ru85 2.18"}, "bader_charges_e": {"Ru85": 0.66, "C86": -0.11, "C100": -0.11}, "homo_lumo_gap_eV": {"r²SCAN+rVV10": 4.29}}, "the bound molecule": {"bonded_neighbours_Å": {"W78": "H91 1.97, C66 2.15, C64 2.16, C63 2.18, C86 2.24", "W82": "H105 1.94, C70 2.16, C67 2.17, C66 2.18, C100 2.24", "Ru85": "8 C at 2.13 to 2.29, W74 2.90, W83 2.91", "C86": "H91 1.18, C87 1.51, C90 1.51, W78 2.24, W74 2.41", "C100": "H105 1.20, C96 1.49, C99 1.50, W82 2.24, W83 2.59"}, "bader_charges_e": {"W78": 0.95, "W82": 0.94, "Ru85": 0.44, "C86": -0.42, "C100": -0.39, "sum over the atoms from the gas": -1.42}, "work_function_eV": 2.84, "dipole_e_Å": 1.11}}, "vibrations": {"method": "r²SCAN+rVV10, harmonic, with imaginary wavenumbers written as negative", "moving_atoms": "C10H10Ru", "zero_point_energy_less_the_reactants_eV": -0.18, "wavenumbers_per_cm": [3212, 3210, 3197, 3195, 3179, 3166, 2766, 2722, 2131, 1974, 1426, 1414, 1401, 1391, 1381, 1376, 1337, 1319, 1286, 1283, 1149, 1131, 1098, 1086, 1066, 1057, 1041, 1039, 971, 965, 910, 903, 879, 877, 869, 861, 843, 839, 817, 814, 798, 781, 771, 766, 585, 577, 551, 539, 458, 414, 349, 343, 320, 275, 256, 225, 203, 177, 166, 137, 106, 83, 60]}, "positions_Å": "C63 6.72 8.72 13.14; C64 6.70 11.63 13.09; C66 4.19 1.46 13.07; C67 4.20 4.36 13.11; C70 6.72 2.91 13.11; W73 7.57 4.34 14.52; W74 7.62 7.33 14.53; W75 5.00 8.70 14.50; W78 7.59 10.22 14.46; W82 5.04 2.89 14.47; W83 4.96 5.80 14.53; Ru85 6.37 6.43 16.99; C86 7.09 8.94 16.24; C87 7.92 8.05 17.13; C88 7.22 7.83 18.36; C89 5.86 8.17 18.16; C90 5.74 8.62 16.82; H91 7.37 10.08 16.41; H92 9.00 7.98 17.05; H93 7.67 7.49 19.28; H94 5.06 8.13 18.89; H95 4.80 9.18 16.55; C96 4.78 4.91 17.24; C97 5.50 5.11 18.46; C98 6.86 4.76 18.22; C99 6.94 4.28 16.88; C100 5.56 4.04 16.32; H101 3.71 5.05 17.15; H102 5.09 5.50 19.38; H103 7.67 4.78 18.94; H104 7.84 3.71 16.57; H105 5.23 2.89 16.41"}, "reactions": [{"sort": "scission of one of its C–H bonds", "equation": "RuCp₂ → C₁₀H₉Ru* + H*, by C–H scission", "reacting_bonds": {"where_the_path's_search_began": "at a C bonded to two C, one H and one Ru, over one W atom", "bonds_to_break": ["C100–H105"], "pairs_that_the_search_drew_together": ["H105–W82", "C100–W82"]}, "outcome": "Three saddles were found on the path. The product has a lower form, which a learned potential found and DFT relaxed, and the way to it wasn't calculated. The reaction energy is that form's.", "doubts": ["Some of these results are doubtful; see the notes after them."], "values": [{"quantity": "barrier, from the bound molecule to the highest saddle", "eV": {"r²SCAN+rVV10": 0.46, "optB88-vdW": 0.4, "rev-vdW-DF2": 0.41, "RPBE": 0.46}, "agreement": "The slab's 3 methods with dispersion span 0.06 eV, or 13% of r²SCAN+rVV10's value."}, {"quantity": "energy of the highest saddle, from the reactants apart", "eV": {"r²SCAN+rVV10": -1.88, "optB88-vdW": -1.47, "rev-vdW-DF2": -1.7, "RPBE": 0.79}, "agreement": "The slab's 3 methods with dispersion agree on the sign, and span 0.41 eV, or 22% of r²SCAN+rVV10's value. RPBE, without dispersion, has the opposite sign to r²SCAN+rVV10."}, {"quantity": "reaction energy with all the products on the surface, from the reactants apart", "eV": {"r²SCAN+rVV10": -3.44, "optB88-vdW": -2.94, "rev-vdW-DF2": -3.21, "RPBE": -0.46}, "agreement": "The slab's 3 methods with dispersion agree on the sign, and span 0.50 eV, or 15% of r²SCAN+rVV10's value. RPBE, without dispersion, has the same sign as r²SCAN+rVV10."}], "notes": ["In the potential, 1 of the 18 paths that were found reached the product with no saddle."], "states": [{"state": "the path's start", "is": "a minimum", "energy_eV": -2.34, "lengths_Å": {"C100–H105": 1.2, "H105–W82": 1.94, "C100–W82": 2.24}, "bonded_neighbours_Å": {"W82": "H105 1.94, C70 2.16, C67 2.17, C66 2.18, C100 2.24", "C100": "H105 1.20, C96 1.49, C99 1.50, W82 2.24, W83 2.59", "H105": "C100 1.20, W82 1.94"}, "bader_charges_e": {"W82": 0.94, "C100": -0.39, "H105": -0.06, "sum over the atoms from the gas": -1.42}, "work_function_eV": 2.84, "dipole_e_Å": 1.11, "other_bonds_since_the_reactants": "W73–C99, W73–H104, W74–Ru85, W74–C86, W75–C90, W75–H95, W78–C86, W78–H91 and 2 more formed, and Ru85–C86 parted"}, {"state": "saddle 1", "is": "a saddle", "energy_eV": -1.88, "lengths_Å": {"C100–H105": 1.21, "H105–W82": 1.92, "C100–W82": 2.23}, "imaginary_wavenumber_per_cm": 149, "bonded_neighbours_Å": {"W82": "H105 1.92, C70 2.17, C66 2.18, C67 2.18, C100 2.23", "C100": "H105 1.21, C96 1.49, C99 1.49, W82 2.23, W83 2.68, Ru85 2.54", "H105": "C100 1.21, W82 1.92"}, "bader_charges_e": {"W82": 0.93, "C100": -0.38, "H105": -0.06, "sum over the atoms from the gas": -1.45}, "work_function_eV": 2.93, "dipole_e_Å": 1.07, "other_bonds_since_the_reactants": "W73–C99, W74–Ru85, W74–C86, W74–C87, W78–C86, W78–H91 and W83–C100 formed, and Ru85–C86 and Ru85–C87 parted"}, {"state": "intermediate 1", "is": "a minimum", "energy_eV": -2.49, "lengths_Å": {"C100–H105": 1.26, "H105–W82": 1.86, "C100–W82": 2.24}, "bonded_neighbours_Å": {"W82": "H105 1.86, C70 2.17, C67 2.17, C66 2.19, C100 2.24", "C100": "H105 1.26, C99 1.47, C96 1.47, W82 2.24, Ru85 2.45", "H105": "C100 1.26, W82 1.86"}, "bader_charges_e": {"W82": 0.92, "C100": -0.34, "H105": -0.07, "sum over the atoms from the gas": -1.64}, "work_function_eV": 3.26, "dipole_e_Å": 0.91, "other_bonds_since_the_reactants": "W73–Ru85, W74–Ru85, W74–C86, W74–C87, W78–C86, W78–H91, W81–C87, W81–H92 and 1 more formed, and Ru85–C86 and Ru85–C87 parted"}, {"state": "saddle 2", "is": "a saddle", "energy_eV": -2.05, "lengths_Å": {"C100–H105": 1.22, "H105–W82": 1.89, "C100–W82": 2.19}, "imaginary_wavenumber_per_cm": 130, "bonded_neighbours_Å": {"W82": "H105 1.89, C67 2.13, C66 2.17, C100 2.19, C70 2.19", "C100": "H105 1.22, C96 1.47, C99 1.49, W82 2.19, W73 2.68", "H105": "C100 1.22, W82 1.89"}, "bader_charges_e": {"W82": 0.96, "C100": -0.39, "H105": -0.06, "sum over the atoms from the gas": -1.76}, "work_function_eV": 3.44, "dipole_e_Å": 0.82, "other_bonds_since_the_reactants": "W73–Ru85, W73–C99, W73–C100, W74–Ru85, W74–C86, W74–C87, W78–C86, W78–H91 and 3 more formed, and Ru85–C86 and Ru85–C87 parted"}, {"state": "intermediate 2", "is": "a minimum", "energy_eV": -2.64, "lengths_Å": {"C100–H105": 1.12, "H105–W82": 2.09, "C100–W82": 2.35}, "bonded_neighbours_Å": {"W82": "H105 2.09, C67 2.14, C66 2.17, C70 2.20, C100 2.35, C99 2.64", "C100": "H105 1.12, C96 1.42, C99 1.52, W82 2.35", "H105": "C100 1.12, W82 2.09"}, "bader_charges_e": {"W82": 0.94, "C100": -0.3, "H105": 0.03, "sum over the atoms from the gas": -1.91}, "work_function_eV": 3.26, "dipole_e_Å": 0.91, "other_bonds_since_the_reactants": "W73–C98, W73–C99, W74–Ru85, W74–C86, W74–C87, W78–C86, W78–H91, W81–C87 and 5 more formed, and Ru85–C86, Ru85–C87 and Ru85–C99 parted"}, {"state": "saddle 3", "is": "a saddle", "energy_eV": -2.41, "lengths_Å": {"C100–H105": 1.54, "H105–W82": 1.8, "C100–W82": 2.12}, "imaginary_wavenumber_per_cm": 823, "bonded_neighbours_Å": {"W82": "H105 1.80, C100 2.12, C67 2.13, C66 2.18, C70 2.24", "C100": "C96 1.45, C99 1.51, W82 2.12, W73 2.66, Ru85 2.54", "H105": "W82 1.80"}, "bader_charges_e": {"W82": 1.03, "C100": -0.44, "H105": -0.15, "sum over the atoms from the gas": -2.19}, "work_function_eV": 3.44, "dipole_e_Å": 0.82, "other_bonds_since_the_reactants": "W73–C99, W73–C100, W74–Ru85, W74–C86, W74–C87, W78–C86, W78–H91, W81–C87 and 4 more formed, and Ru85–C86, Ru85–C87 and Ru85–C99 parted"}, {"state": "the path's end", "is": "a minimum", "energy_eV": -3.15, "lengths_Å": {"C100–H105": 2.73, "H105–W82": 1.87, "C100–W82": 2.1}, "bonded_neighbours_Å": {"W82": "H105 1.87, C100 2.10, C67 2.11, C66 2.20, C70 2.25", "C100": "C96 1.45, C99 1.50, W82 2.10, W73 2.60, Ru85 2.44", "H105": "W82 1.87, W78 1.96, W81 2.11"}, "bader_charges_e": {"W82": 1.21, "C100": -0.52, "H105": -0.45, "sum over the atoms from the gas": -2.56}, "work_function_eV": 3.48, "dipole_e_Å": 0.8, "other_bonds_since_the_reactants": "W73–C99, W73–C100, W74–Ru85, W74–C86, W74–C87, W78–C86, W78–H91, W78–H105 and 6 more formed, and Ru85–C86, Ru85–C87 and Ru85–C99 parted"}, {"state": "the settled product", "bonded_neighbours_Å": {"W82": "H105 1.93, C100 2.10, C67 2.12, C66 2.18, C70 2.26", "C100": "C96 1.46, C99 1.49, W82 2.10, W73 2.58, Ru85 2.49", "H105": "W82 1.93, W79 1.96, W78 1.98"}, "bader_charges_e": {"W82": 1.24, "C100": -0.53, "H105": -0.52}, "work_function_eV": 3.49, "dipole_e_Å": 0.8}], "vibrations_at_its_top": {"method": "r²SCAN+rVV10, harmonic, with imaginary wavenumbers written as negative", "moving_atoms": "C10H10Ru", "zero_point_energy_less_the_reactants_eV": -0.22, "wavenumbers_per_cm": [3220, 3201, 3199, 3185, 3167, 3033, 2888, 2817, 2187, 1859, 1413, 1403, 1397, 1393, 1377, 1365, 1310, 1299, 1271, 1256, 1121, 1111, 1092, 1086, 1063, 1059, 1035, 1030, 969, 962, 919, 901, 879, 860, 853, 844, 840, 833, 823, 798, 797, 775, 774, 734, 596, 570, 547, 530, 430, 381, 352, 342, 280, 255, 243, 218, 196, 161, 143, 110, 78, 63, -170]}, "positions_Å": {"saddle 1": "C66 4.20 1.45 13.07; C67 4.20 4.36 13.12; C70 6.72 2.91 13.12; W73 7.56 4.33 14.54; W74 7.64 7.36 14.52; W78 2.55 1.52 14.43; W82 5.04 2.88 14.48; W83 4.98 5.81 14.52; Ru85 6.58 6.24 16.87; C86 7.26 8.96 16.21; C87 8.40 8.18 16.77; C88 7.96 7.56 17.99; C89 6.58 7.86 18.21; C90 6.09 8.46 17.01; H91 7.45 10.10 16.38; H92 9.42 8.58 16.73; H93 8.64 7.15 18.73; H94 6.04 7.76 19.14; H95 5.11 8.94 16.96; C96 4.90 4.88 17.28; C97 5.66 5.06 18.47; C98 6.98 4.62 18.21; C99 6.99 4.07 16.88; C100 5.60 3.96 16.35; H101 3.84 5.12 17.19; H102 5.30 5.50 19.39; H103 7.81 4.62 18.90; H104 7.82 3.41 16.56; H105 5.16 2.83 16.40", "the settled product": "C66 4.19 1.42 13.09; C67 4.20 4.39 13.11; C70 6.71 2.91 13.15; W73 7.68 4.33 14.51; W74 7.60 7.34 14.48; W78 2.50 1.47 14.45; W79 2.48 4.38 14.44; W81 5.03 -0.01 14.49; W82 4.89 2.93 14.49; W84 7.59 1.44 14.49; Ru85 7.05 5.74 16.64; C86 7.39 8.66 16.30; C87 8.76 8.03 16.33; C88 8.69 7.01 17.40; C89 7.48 7.20 18.15; C90 6.58 7.93 17.33; H91 7.41 9.78 16.48; H92 9.60 8.83 16.45; H93 9.58 6.52 17.79; H94 7.29 6.89 19.17; H95 5.60 8.25 17.63; C96 5.65 4.27 17.48; C97 6.86 4.27 18.23; C98 7.90 3.78 17.38; C99 7.27 3.02 16.26; C100 5.89 3.58 16.22; H101 4.67 4.57 17.83; H102 6.98 4.58 19.26; H103 8.93 3.68 17.67; H104 7.26 1.87 16.43; H105 3.26 2.95 15.53"}, "notes_on_the_results": {"doubts": ["At saddle 1 none of the step's own bonds is clearly forming or breaking: each is either well beyond a bond's length or little changed by the unstable mode, in which H93 moves most. So it's either a very loose saddle or that of another motion on the way, such as a group's turning. Values that rest on it are this path's, and a better path may lie lower."]}}], "other_sorts_that_were_searched": [{"sort": "scission of its Ru–C₅H₅ bond", "equation": "RuCp₂ → Ru(C₅H₅)* + C₅H₅*", "outcome": "Its path starts from a molecule that has already opened or lost a ligand, so it gives no barrier for the whole molecule."}], "rates": {"about": "Rates are by transition-state theory, from each named method's energies on r²SCAN+rVV10's structures, with a value for each temperature. The spread is the range of the methods' logarithms. rev-vdW-DF2 and optB88-vdW are close kin, so their agreement shows little. Gases are ideal, with their translation, rigid rotation, symmetry number and spin. Calculated vibrations are r²SCAN+rVV10's harmonic ones, of the whole molecule and of the surface's light atoms that it engages. A small imaginary one counts as real, and any under 50 cm⁻¹ is raised to that. Every site is taken to cover 0.2 nm², to match the calculated one, to ignore its neighbours and to trap each molecule that strikes it while it's empty. Desorption follows from that by detailed balance. “At once” marks a constant over kT/h, about 10¹³ s⁻¹, where this theory fails and no spread is given. A reaction's rate is how fast an unreacted site is converted for good, if that were its only reaction. A product can fall back until its by-product leaves, or until a further step uses it up, which is assumed to take a second. Only the time that a site spends unreacted is counted, so a rate can exceed that step's. An H atom that splits off an arriving molecule on a metal is assumed not to return. The rate includes the wait for a molecule, so it can't exceed the collisions, and methods that all reach that limit may still differ on the barrier. Tunnelling, other conformers and a weakly bound molecule's free gliding are left out, so the spread isn't the whole error. These are single steps on an ideal face, and not rates of growth.", "celsius": [150, 250, 350, 450], "gas_pressure_Pa": 10, "log10_collisions_with_a_site_per_second": [4.2, 4.2, 4.1, 4.1], "the_whole_molecule": {"vibrations": "calculated", "entropy_of_adsorption_J_per_mol_K_at_250_C_and_1_bar": -203, "desorption": {"log10_prefactor_per_second_at_250_C": 18.6, "arrhenius_activation_energy_eV_at_250_C": {"r²SCAN+rVV10": 2.46, "rev-vdW-DF2": 2.23, "optB88-vdW": 1.99}, "log10_rate_constant_per_second": {"r²SCAN+rVV10": [-10.7, -5.1, -1.3, 1.4], "rev-vdW-DF2": [-8.0, -2.9, 0.5, 3.0], "optB88-vdW": [-5.2, -0.6, 2.5, 4.6], "spread": [5.5, 4.5, 3.8, 3.2]}}, "log10_share_of_sites_taken_if_it_did_not_react": {"r²SCAN+rVV10": [0.0, 0.0, 0.0, 0.0], "rev-vdW-DF2": [0.0, 0.0, 0.0, 0.0], "optB88-vdW": [0.0, 0.0, 0.0, -0.6], "spread": [0.0, 0.0, 0.0, 0.6]}}, "reactions": [{"equation": "RuCp₂ → C₁₀H₉Ru* + H*, by C–H scission", "vibrations": "calculated", "over_its_transition_state_from_the_bound_molecule": {"log10_prefactor_per_second_at_250_C": 13.0, "arrhenius_activation_energy_eV_at_250_C": {"r²SCAN+rVV10": 0.44, "rev-vdW-DF2": 0.4, "optB88-vdW": 0.38}, "log10_rate_constant_per_second": {"r²SCAN+rVV10": [7.7, 8.7, 9.4, 9.9], "rev-vdW-DF2": [8.2, 9.1, 9.8, 10.2], "optB88-vdW": [8.4, 9.3, 9.9, 10.3], "spread": [0.7, 0.6, 0.5, 0.4]}}, "log10_reverse_rate_constant_per_second": {"r²SCAN+rVV10": [-6.5, -2.8, -0.2, 1.6], "rev-vdW-DF2": [-6.0, -2.3, 0.2, 2.0], "optB88-vdW": [-5.5, -1.9, 0.5, 2.3], "spread": [1.0, 0.9, 0.7, 0.7]}, "log10_chance_that_a_colliding_molecule_reacts_before_it_leaves": {"r²SCAN+rVV10": [0.0, 0.0, 0.0, 0.0], "rev-vdW-DF2": [0.0, 0.0, 0.0, 0.0], "optB88-vdW": [0.0, 0.0, 0.0, 0.0], "spread": [0.0, 0.0, 0.0, 0.0]}, "log10_rate_per_site_per_second": {"r²SCAN+rVV10": [4.2, 4.2, 4.1, 4.1], "rev-vdW-DF2": [4.2, 4.2, 4.1, 4.1], "optB88-vdW": [4.2, 4.2, 4.1, 4.1], "spread": [0.0, 0.0, 0.0, 0.0]}}]}, "notes_on_the_results": {"doubts": ["The bound molecule has a bond far longer than in the gas (Ru–C, by 25%), so it's only loosely called whole.", "The lowest pose, at -3.30 eV in r²SCAN+rVV10, has one of the molecule's own bonds open. It isn't taken as the bound molecule, as a reaction's path opens such a bond on its way. That can be easy, and a molecule that settles in that pose is held more firmly, and may face higher barriers, than is given.", "No result was reached for scission of its Ru–C₅H₅ bond, which might be fast."]}, "run_times": ["placing of the adsorbate's starts, by geometry alone: 5 s on 4 vCPUs (Intel Xeon).", "relaxations with a learned potential, and not DFT, 2 runs (105 atoms): 1 to 32 s each on one shared H100.", "anneals by molecular dynamics, and relaxations with a learned potential, and not DFT, 3 runs (105 atoms): 17 to 69 s each on one shared H100.", "search for poses with the learned potential PET-MAD-S 1.6.0 and D3 (105 atoms): 939 s on 16 vCPUs (AMD EPYC).", "r²SCAN+rVV10 relaxation, with the learned potential PET-MAD choosing the steps, 10 runs (84 to 105 atoms): 118 to 2,357 s each on 16 vCPUs (AMD EPYC, Intel Xeon).", "r²SCAN+rVV10 single point, with a search for lower electronic states, 16 runs (84 to 105 atoms): 493 to 2,100 s each on 16 vCPUs (AMD EPYC, Intel Xeon).", "r²SCAN+rVV10 relaxation of a molecule in the DFT code, with the learned potential PET-MAD choosing the steps (21 atoms): 41 s on 8 vCPUs (AMD EPYC).", "r²SCAN+rVV10 single point of a molecule in the DFT code, with a search for lower electronic states (21 atoms): 45 s on 8 vCPUs (AMD EPYC).", "search for the step's paths with the learned potential PET-MAD and D3(BJ), 2 runs (105 atoms): 2,343 to 7,455 s each on 16 vCPUs (AMD EPYC, Intel Xeon).", "r²SCAN+rVV10 search for saddles and their ends in the DFT code, with the learned potential PET-MAD choosing the steps, 2 runs (105 atoms): 2,863 to 3,629 s each on 32 vCPUs (AMD EPYC, Intel Xeon).", "r²SCAN+rVV10 search for saddles and their ends in the DFT code, with the learned potential PET-MAD choosing the steps, 4 runs (105 atoms): 9,856 to 24,074 s each on 16 vCPUs (AMD EPYC, Intel Xeon).", "rev-vdW-DF2 single point, with a search for lower electronic states, 3 runs (84 to 105 atoms): 535 to 931 s each on 16 vCPUs (Intel Xeon).", "optB88-vdW single point, with a search for lower electronic states, 3 runs (84 to 105 atoms): 238 to 565 s each on 16 vCPUs (AMD EPYC, Intel Xeon).", "RPBE single point, with a search for lower electronic states, 3 runs (84 to 105 atoms): 386 to 835 s each on 16 vCPUs (Intel Xeon).", "rev-vdW-DF2 single point of a molecule in the DFT code, with a search for lower electronic states (21 atoms): 24 s on 8 vCPUs (AMD EPYC).", "optB88-vdW single point of a molecule in the DFT code, with a search for lower electronic states (21 atoms): 22 s on 8 vCPUs (AMD EPYC).", "RPBE single point of a molecule in the DFT code, with a search for lower electronic states (21 atoms): 13 s on 8 vCPUs (AMD EPYC).", "rev-vdW-DF2 single points on 7 structures in the DFT code, with a search for lower electronic states (105 atoms): 3,932 s on 16 vCPUs (Intel Xeon).", "optB88-vdW single points on 7 structures in the DFT code, with a search for lower electronic states (105 atoms): 3,871 s on 16 vCPUs (Intel Xeon).", "RPBE single points on 7 structures in the DFT code, with a search for lower electronic states (105 atoms): 5,598 s on 16 vCPUs (Intel Xeon).", "rev-vdW-DF2 single points on 3 structures in the DFT code, with a search for lower electronic states (105 atoms): 830 s on 16 vCPUs (AMD EPYC).", "optB88-vdW single points on 3 structures in the DFT code, with a search for lower electronic states (105 atoms): 755 s on 16 vCPUs (AMD EPYC).", "RPBE single points on 3 structures in the DFT code, with a search for lower electronic states (105 atoms): 1,060 s on 16 vCPUs (AMD EPYC).", "r²SCAN+rVV10 force constants by finite differences in the DFT code, 6 runs (105 atoms): 4,890 to 8,575 s each on 16 vCPUs (Intel Xeon).", "r²SCAN+rVV10 force constants by finite differences in the DFT code (21 atoms): 1,027 s on 8 vCPUs (AMD EPYC)."]}